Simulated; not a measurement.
{"series": "GaN with 8 X on cation sites, in a cell of 48 formula units, stress-free", "what_changes": "the element X", "about": "These values are gathered from the members' own records, and the series may have further members that aren't given here. A pair of members is compared in the methods that have both. The methods disagree on it if two put it in opposite orders, each by more than any stated margin, and it's otherwise too close to tell if one is within that margin. Signs are counted likewise. A percentage is null where the mean size is within the margin. Agreement between methods doesn't show that they're right.", "quantities": [{"quantity": "the rock salt phase's energy over the wurtzite phase's, in meV per formula unit"}, {"quantity": "the wurtzite phase's gap, in eV", "methods_and_checks": ["DFT, from structures that the learned potential PET-MAD proposed. Each semilocal functional has its own relaxations, and any other method is a single point on those of r²SCAN+rVV10. The gap counts a defect's level. The nearest checks against measurements follow. The HSE06 gap, against AlScN, AlBN, AlYN and ZnMgO films: 12% off on 13 values (mark 10%); the changes are 39% off; 7 of 8 go the right way. This missed our marks."], "agreement": {"margin": 0.03, "all methods": {"on_each_pair's_order": {"agree": 82, "disagree": 3, "too_close_to_tell": 6}}, "r²SCAN against r²SCAN+rVV10": {"on_each_pair's_order": {"agree": 85, "disagree": 0, "too_close_to_tell": 6}, "mean_difference": -0.00643, "mean_absolute_difference_as_percent_of_the_mean_size": 0.5}, "PBEsol against r²SCAN+rVV10": {"on_each_pair's_order": {"agree": 84, "disagree": 1, "too_close_to_tell": 6}, "mean_difference": -0.434, "mean_absolute_difference_as_percent_of_the_mean_size": 23.0}, "HSE06 against r²SCAN+rVV10": {"on_each_pair's_order": {"agree": 84, "disagree": 1, "too_close_to_tell": 6}, "mean_difference": 0.882, "mean_absolute_difference_as_percent_of_the_mean_size": 46.7}}}, {"quantity": "the barrier to uniform reversal by the layered hexagonal structure, in meV per formula unit"}, {"quantity": "the barrier on the lowest free path found, in meV per formula unit"}, {"quantity": "the polarisation that reverses by the layered hexagonal structure, in μC/cm²", "methods_and_checks": ["DFT, from structures that the learned potential PET-MAD proposed. Each semilocal functional has its own relaxations, and any other method is a single point on those of r²SCAN+rVV10. The nearest checks against measurements follow, for r²SCAN+rVV10. The polarisation, against the remanent one of AlScN, AlBN, AlYN, AlGdN, GaScN and ZnMgO films: 7% off on 15 values (mark 10%); the changes are 37% off; 6 of 6 go the right way. This met our marks."], "agreement": {"margin": 0.3, "all methods": {"on_each_pair's_order": {"agree": 51, "disagree": 0, "too_close_to_tell": 4}}, "r²SCAN against r²SCAN+rVV10": {"on_each_pair's_order": {"agree": 51, "disagree": 0, "too_close_to_tell": 4}, "mean_difference": -0.573, "mean_absolute_difference_as_percent_of_the_mean_size": 0.5}, "PBEsol against r²SCAN+rVV10": {"on_each_pair's_order": {"agree": 51, "disagree": 0, "too_close_to_tell": 4}, "mean_difference": -0.218, "mean_absolute_difference_as_percent_of_the_mean_size": 0.2}}}]}